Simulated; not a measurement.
{"fragment": "RuCl4", "formula": "RuCl4", "covered_by": "H*, 12 in the cell, or 12.3 a nm²", "face": "CsCl-type RuSi(110)", "about": "Part of a network of reactions for the thermal atomic layer deposition of RuSi on itself. The slab was cut from the crystal at rev-vdW-DF2's lattice (a = 2.931 Å), and is 6.3 Å thick, with its lowest 50% of atoms held and Ru and Si outermost. In rev-vdW-DF2 it had the lowest surface energy of 8 endings of 5 low-index faces that aren't polar, each in its smallest cell, at chemical potentials midway between those of the film's equilibria with its two neighbouring solids. In rev-vdW-DF2's tests of this slab with Cl, CO and an adatom, a finer k-mesh than the energies' moved an energy of adsorption by up to 0.03 eV (1.5%), a wider cell (where the site was the same) by 0.02 eV (1.1%), and more held layers by 0.04 eV (2.2%), where the percentages are of those energies' mean size. The film is taken to be this form of the crystal, though it may grow in another, or be amorphous.", "method": "Plane-wave PAW DFT in our DFT code. rev-vdW-DF2 made the structures and vibrations, from starts that learned potentials proposed, and r²SCAN+rVV10, optB88-vdW and RPBE are single points on those structures. optB88-vdW is close kin to rev-vdW-DF2, so their agreement shows little. RPBE has no dispersion, so it binds large fragments too weakly, to the slab and to each other. A star marks what is adsorbed. Energies are electronic, with no zero-point energy unless they say so. PET-MAD ran with D3 dispersion. The slab is Ru32Si32, with its lowest 32 atoms held, in a cell of 0.97 nm² by 22.5 Å, with a dipole correction. Its k-mesh is 2×2 shifted for structures and 3×3 for energies, which are extrapolated from a Gaussian smearing of 0.2 eV. Each energy had a search for lower electronic states. rev-vdW-DF2's also tested for a magnet, and the other methods have spin only where it found one. In a bond or a structure the slab's atoms are marked (s) and the layer's (l), and z is from the slab's highest atom under the layer alone. Atoms count as bonded within 1.22 times the sum of their covalent radii plus 0.1 Å, and hollows of different stacking aren't told apart. Wavenumbers are with the slab held still, so by the reduced mass the stretch of a bond to one of its atoms is too low, by up to about half where that atom is much the lighter. The layer is held still too, so the stretch of a heavy atom's bond to one of its light atoms can be several times too low. The layer's copies are spectators, and whatever the equation names is added to them. Every structure has that same count, which stay whole on the slab but are arranged anew, and its energy is taken against the layer alone, as its own search arranged it, which needn't be the lowest way. What is added can squeeze the spectators into the rest of a small cell, which can cost more than on a wide face at this coverage. Only a metal atom that is added, bare or in a complex, may bond to spectators, and not if one of its ligands is their like. Any other bond to one counts as another species, and so as another step. Whether such a layer would form, or last at a process's temperature, isn't tested here.", "the_layer_alone_in_rev-vdW-DF2": {"copies_by_their_bonds": {"H to 1 Ru": 12}}, "known_errors": ["Against 9 binding energies of H, O and small molecules on Ru, Rh and Ir, derived from measurements, the mean absolute error was 0.33 eV (29% of the mean size) in rev-vdW-DF2, 0.49 (43%) in r²SCAN+rVV10, 0.33 (29%) in optB88-vdW and 0.29 (25%) in RPBE. In rev-vdW-DF2, all of them were too strong. RPBE's error is mostly that of NH₃ and two alkanes, which it binds too weakly or not at all. In rev-vdW-DF2, 7 differences between them of over 0.2 eV (0.61 on average) were 25% off, and 100% had the right sign. So rev-vdW-DF2 missed our pass mark (0.2 eV and 25%, with differences under 50% off and 85% right in sign). Trends between faces are barely tested. No measured case had a halogen, a precursor or a large ligand, or was on Mo or a compound.", "In all 26 whole reactions that were checked against tabulated enthalpies (of metal halides, carbonyls and RuO₄), all four methods put the way from the gaseous precursor to the film too far uphill, by a mean 1.6 to 1.9 eV a molecule (47% to 57% of the mean size). Their spread doesn't show this error, and how it's shared among the steps is unknown.", "That check is of clean faces. Among spectators only two values were checked, water's binding among O on Ru and CO's barrier to burning among O on Rh (with 0.44 of a layer, against the measured 0.5), and the mean absolute error was 0.18 eV (20% of the mean size) in rev-vdW-DF2, 0.33 (37%) in r²SCAN+rVV10, 0.18 (21%) in optB88-vdW and 0.27 (30%) in RPBE. These are too few for a pass.", "A lower arrangement may exist. A fragment that is no step's reactant has seldom had such a start.", "Of 161 random states and tops on covered faces, a search twice as long from another seed found one lower by over 0.1 eV for 29 (18%), by 1.12 eV at most, and only a higher one for 25. It found one for 1 of the 2 that had none.", "In 14 random cases with no spin in the narrower cells, VASP's r²SCAN+rVV10 gave the saddles' heights over their two ends within 0.008 eV of this program's on average (1.0% of their mean size), and 0.04 eV at worst."], "search": "The learned potential PET-MAD relaxed 56 starts, and then 32 changes to the lowest. The starts brought the free molecule down onto the layer or into a hole in it, or took its poses from the clean face, so a lower form may lie behind a barrier. Some were set aside, as two spectators came within bonding distance (28 starts). Another learned potential relaxed the lowest again. DFT relaxed 5 of the proposed structures.", "reaction": "RuCl4(g) → RuCl4*", "its_energy_eV": {"covered": {"rev-vdW-DF2": -2.0, "r²SCAN+rVV10": -2.14, "signs": "differ, but only by RPBE's"}, "clean": {"rev-vdW-DF2": -4.35, "r²SCAN+rVV10": -4.6, "optB88-vdW": -4.27, "RPBE": -2.34}}, "rise_from_the_clean_face_eV": {"rev-vdW-DF2": 2.35, "signs": "agree"}, "entrance": "PET-MAD pressed the molecule through the layer onto the slab and lifted it off in several ways, and DFT relaxed only the highest point of the lowest one or two, with the height of its centre held and springs that keep its bonds from stretching far, which can raise it. A point whose layer then moved by over 0.8 Å is passed over, so the easiest way in may be lower. It lay 3.2 Å from the slab, and at 0.93 eV against the free molecule in rev-vdW-DF2. It was still 1.5 Å above the layer there, so that energy probably comes from bending the molecule or rearranging the layer, which weren't told apart. It may be a real cost of getting ready to bind, or may be the search's.", "in_rev-vdW-DF2": {"bonded": "Ru to 2 Ru and 1 Si; Cl to 1 Ru (×4)", "bonded_on_the_clean_face": "Ru to 2 Ru and 1 Si; Cl to 1 Ru (×4)", "bonds_to_the_slab_Å": {"Ru1–Si(s)": [2.3], "Ru1–Ru(s)": [2.9, 2.91], "Cl2–Ru(s)": [2.56], "Cl3–Ru(s)": [2.51], "Cl4–Ru(s)": [2.59], "Cl5–Ru(s)": [2.51]}, "own_bonds_Å": {"Ru1–Cl2": 2.37, "Ru1–Cl3": 2.33, "Ru1–Cl4": 2.37, "Ru1–Cl5": 2.33}, "bader_charge_e": -1.43, "bader_charges_e": {"Ru1": 0.35, "Cl2": -0.44, "Cl3": -0.45, "Cl4": -0.44, "Cl5": -0.45}, "work_function_eV": {"the_layer_alone": 5.13, "with_it": 5.2}, "wavenumbers_cm-1": "66 82 86 133 134 163 170 179 182 188 207 267 286 314 320", "to_the_nearest_spectators_Å": ["Cl4–H(l) 2.62", "Cl2–H(l) 2.66", "Cl3–H(l) 2.80"], "structure_Å": "Ru1 0.00 0.00 2.03; Cl2 2.34 0.34 2.27; Cl3 -2.28 -0.32 2.42; Cl4 0.40 -2.33 2.26; Cl5 -0.42 2.25 2.42; Si(s) 0.67 -0.46 -0.12; Ru(s) -0.27 1.97 -0.07; Ru(s) -1.96 -0.42 -0.07; Ru(s) 3.31 -0.43 0.04; Ru(s) 1.56 -2.86 0.00; H(l) 2.33 -3.73 1.17; H(l) 4.43 -0.87 1.16; H(l) -2.48 -2.86 1.26"}, "notes": ["Each method takes the free molecule at its own lowest spin, with 0 unpaired electrons in rev-vdW-DF2, but 4 in r²SCAN+rVV10. On the surface they all began from rev-vdW-DF2's spin, so one that favours another may bind it too weakly, by up to several tenths of an eV."], "doubts": ["Some of these results are doubtful; see the notes after them."], "notes_on_the_results": {"doubts": ["RuCl4*, with the layer, moves an atom of the slab by about 1.3 Å, so it doesn't simply lie on the face as that was cut."]}, "run_times": ["a search for a fragment's layers with the learned potential PET-MAD (87 atoms): 1,477 s on 16 vCPUs (AMD EPYC).", "anneals by molecular dynamics, and relaxations with a learned potential, and not DFT (76 atoms): 94 s on one shared H100.", "relaxations with a learned potential, and not DFT, 2 runs (76 to 81 atoms): 1 to 2 s each on one shared H100.", "rev-vdW-DF2 relaxation of a slab in our DFT code, 10 runs (76 to 81 atoms): 40 to 113 s each on 16 vCPUs (AMD EPYC).", "rev-vdW-DF2 single point on a slab in our DFT code, with a search for lower electronic states, 6 runs (76 to 81 atoms): 12 to 640 s each on 16 vCPUs (AMD EPYC, Intel Xeon).", "a search for a fragment's poses with the learned potential PET-MAD (69 atoms): 687 s on 16 vCPUs (AMD EPYC).", "a search for a fragment's poses among spectators with the learned potential PET-MAD (81 atoms): 472 s on 16 vCPUs (Intel Xeon).", "r²SCAN+rVV10 single point on a slab in our DFT code, with a search for lower electronic states, 4 runs (76 to 81 atoms): 75 to 519 s each on 16 vCPUs (AMD EPYC, Intel Xeon).", "optB88-vdW single point on a slab in our DFT code, with a search for lower electronic states, 4 runs (76 to 81 atoms): 36 to 77 s each on 16 vCPUs (AMD EPYC, Intel Xeon).", "RPBE single point on a slab in our DFT code, with a search for lower electronic states, 4 runs (76 to 81 atoms): 24 to 39 s each on 16 vCPUs (AMD EPYC, Intel Xeon).", "rev-vdW-DF2 force constants of an adsorbate by finite differences in our DFT code (81 atoms): 378 s on 16 vCPUs (AMD EPYC).", "rev-vdW-DF2 relaxation with a molecule's height held in our DFT code, with the learned potential PET-MAD choosing the steps, 2 runs (81 atoms): 114 to 208 s each on 16 vCPUs (AMD EPYC)."]}